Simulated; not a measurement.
{"formula": "Ni3Si", "space_group": "Pm-3m", "property": "dilute substitutional solute", "of": {"solute": "Pd"}, "method": {"name": "r²SCAN supercell, relaxed in a fixed cell and corrected for its strain", "program": "dft", "known_error": "In pure non-magnetic metals, plain r²SCAN missed 22 measured heats of solution by 0.13 eV on average and up to 0.5, 32 changes of volume by 0.6 Å³ and up to 3.8, with transition metals' the worst, and 18 bindings with a vacancy by 0.07 eV and up to 0.2, and all three heats at saturation were 0.3 to 0.7 eV too high; no compound was checked."}, "notes": ["One atom of Pd took the place of one of Ni or Si in a supercell of 64 atoms that repeats every 9.8 Å, and the atoms were relaxed in the fixed cell. Each of two unlike sites was calculated."], "caution": "The crystal's structure or ground state is in some doubt; see the notes after the results.", "structure": {"cell": {"a": 3.464}, "sites": [["Ni", "3c", 0, 0.5, 0.5], ["Si", "1a", 0, 0, 0]], "relaxed_in": "r²SCAN", "starting_structure": "a calculated one from the Materials Project"}, "values": {"replaces": "Ni", "heat_of_solution_from_its_element_eV": 0.36, "chemical_potential_of_the_replaced_atom_for_that_heat_from_its_element_eV": -0.16, "heat_of_solution_at_saturation_eV": 0.75, "change_of_volume_Å3_per_solute_atom": 5.5}, "ground_state": {"method": "r²SCAN", "program": "dft", "energy_above_hull_meV_per_atom": 0, "magnetic_order": "none"}, "notes_on_the_results": {"notes": ["Its heat of solution on Ni is 0.36 eV, counted from fcc Pd (space group Fm-3m, ferromagnetic in r²SCAN, unlike the real metal; the moments lower that metal by about 10 meV per Pd atom). That is for the growth of the host that favours the solute most, with a chemical potential, counted from the element at 0 K, of −0.16 eV for Ni, in equilibrium with solid Ni₂Si from the Materials Project. The heat would be 1.16 eV on Si, in the growth that favours each. So those differences needn't be site preferences. The Pd prefers the site of Ni to that of Si by 1.28 eV where the host is grown poorest in Ni, and the site of Ni to that of Si by 0.64 eV where it is poorest in Si. At saturation the heat on Ni is 0.75 eV, with chemical potentials, counted from the elements at 0 K, of −0.26 eV for Pd and −0.03 eV for Ni, in equilibrium with solid Pd₃Si from the Materials Project. The higher the heat at saturation, the less dissolves.", "With the Pd on Ni, relaxing moves the nearest atoms: 8 Ni by 0.06 Å outwards; 4 Si by 0.06 Å outwards. The Pd stays on the site, and as nearest neighbours has 8 Ni at 2.51 Å and 4 Si at 2.51 Å. By the cell's stress and the host's bulk modulus, each atom of Pd would swell the crystal by 5.5 Å³, or 53% of a mean atom's volume. For the fixed cell's strain, 0.02 eV has been taken off its energy there. The Pd has next to no moment.", "On Si the Pd would change the volume by +5.9 Å³, has a moment of 0.13 μB, and has 12 Ni at 2.51 Å.", "No site between the atoms was calculated. Each cell was relaxed again after the Pd had been pushed 0.3 Å off its place, so that no symmetry could hold it. That gained no more than 0.02 eV. A lower form may still have been missed. Zero-point motion and the entropy of vibrations are left out.", "The remaining notes are on the crystal's structure and ground state.", "Learned potentials relaxed some other structures of this formula and put them higher, and DFT didn't calculate them, so one may still be lower."]}, "run_times": {"this_property": ["Choice of a supercell: 2 s on 16 vCPUs (Intel Xeon).", "r²SCAN single point (4 atoms, 3,456 k-points): 8 s on 4 vCPUs (Intel Xeon 6975P-C).", "r²SCAN single point, 2 runs (4 atoms, 3,456 k-points): 8 to 9 s each on 4 vCPUs (AMD EPYC).", "r²SCAN single point, 4 runs (64 atoms): from 27 s (3×3×3 k-mesh, spin-polarised) to 1.7 min (6×6×6 k-mesh, spin-polarised) on 16 vCPUs (AMD EPYC), summing to 3.8 min.", "r²SCAN relaxation in a fixed cell, 7 runs (64 atoms, 3×3×3 k-mesh): from 13 s (4 steps) to 3.9 min (spin-polarised, 4 steps) on 16 vCPUs (AMD EPYC), summing to 7.2 min.", "Together these used 3.0 vCPU-hours.", "Its runs, timed or not, include those on the perfect crystal, but not any shared ones behind its elements' energies and its competing phases."]}}